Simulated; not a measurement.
{"formula": "BaSn5", "space_group": "P6/mmm", "property": "the elastic constants, and the bulk, shear and Young's moduli, in a hybrid", "method": {"name": "small strains in a hybrid, starting from the crystal as relaxed in B3LYP", "program": "dft", "run_in": "B3LYP", "as_run": ["There are no reliable elastic constants in B3LYP. The different strains' stresses disagree too much to give reliable elastic constants."], "in_general": "The crystal is strained slightly along each independent direction, in the hybrid that relaxed it and its own magnetic order. Each cell's atoms are relaxed on a coarse k-mesh, and r²SCAN's change of stress on a fine one corrects for that, except in a magnetic or correlated insulator, or where a strain nearly closes r²SCAN's gap. The moduli are Hill's means at 0 K. The DFT code relaxes the crystal and each strained cell's atoms, and gives the stresses. Our own scripts combine them and fit the constants.", "caveats": ["Those differ slightly, which adds to the error of any difference between the runs, and can by itself fail a check."]}, "caution": "Some of these results are doubtful; see the notes after them.", "structure": {"cell": {"a": 5.492, "c": 7.405}, "sites": [["Ba", "1a", 0, 0, 0], ["Sn", "1b", 0, 0, 0.5], ["Sn", "4h", "1/3", "2/3", 0.2957]], "relaxed_in": "B3LYP", "starting_structure": "a calculated one from the Materials Project"}, "values": {"bulk_modulus_in_GPa": null, "shear_modulus_in_GPa": null, "Young's_modulus_in_GPa": null}, "notes_on_the_results": {"notes": ["There are no reliable elastic constants in B3LYP. The different strains' stresses disagree too much to give reliable elastic constants.", "A linear fit to the stresses all the same gives, in GPa, C₁₁ = 49.2, C₁₂ = 49.3, C₁₃ = 6.4, C₃₃ = 56.6, C₄₄ = 13.2 (atoms relaxed under strains of about 2%, x along a and y in the plane of a and b). By those the crystal would be mechanically unstable. These numbers may be far off, and don't count as results."]}, "run_times": {"this_calculation": ["r²SCAN relaxation in a fixed cell for the elastic constants, 5 runs (6 atoms, 1,521 k-points): from 12 s (3 steps) to 2.0 min (8 steps) on 16 vCPUs (AMD EPYC), summing to 3.9 min.", "B3LYP relaxation in a fixed cell for the elastic constants, 4 runs (6 atoms, 100 k-points): from 72 s (4 steps) to 11 min (9 steps) on 16 vCPUs, summing to 20 min.", "r²SCAN single point for the elastic constants, 8 runs (6 atoms): from 6 s (100 k-points) to 12 s (180 k-points) on 4 vCPUs (Intel Xeon), summing to 69 s.", "r²SCAN single point for the elastic constants, 2 runs (6 atoms, 1,521 k-points): 23 to 24 s each on 4 vCPUs (Intel Xeon).", "r²SCAN single point for the elastic constants, 2 runs (6 atoms, 1,521 k-points): 17 to 24 s each on 16 vCPUs.", "B3LYP single point for the elastic constants, 4 runs (6 atoms, 180 k-points): 33 s to 2.9 min each on 16 vCPUs, summing to 6.8 min.", "Together these used 8.5 vCPU-hours."]}}